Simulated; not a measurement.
{"formula": "YBiO2F2", "space_group": "P-4m2", "property": "relaxed structure and formation energy", "method": {"name": "r²SCAN", "program": "dft", "known_error": "On oxides and halides in our tests, it missed measured formation enthalpies by 0.07 eV per atom and volumes by 1% on average. Its competing phases and elements may have used any of our builds. Put on one zero, their energies agreed within 0.13 meV per atom in nine of ten, but about one magnetic run in fifty ended in another state."}, "notes": ["A learned potential took the relaxation's first steps, and DFT finished it. No distortion of lower symmetry was looked for, except any that an order of spins or orbitals brings, so the crystal may be unstable against one.", "The values with spin–orbit coupling rest on a further run, with no atom moved. All the others leave it out. In our tests on four compounds of Pb, formation energies lay 0.12 eV per atom below measured enthalpies on average without the coupling, and 0.03 below with it.", "The hull is built from a list of measured and predicted phases of these elements, in the same method. Most of those were relaxed by a learned potential and then loosely by DFT, which in a few left the potential's cell as it was.", "In our tests the cohesive energies of 22 transition metals missed by 0.4 eV per atom on average, and a compound carries its elements' errors in proportion.", "Without spin–orbit coupling, which lowers free atoms of Tl, Pb, Bi and Po, the cohesive energy is too high.", "Our list of phases has no other structure of this formula, so none was compared.", "The relaxed crystal is itself among the listed phases, one from the Materials Project.", "With spin–orbit coupling a gap in r²SCAN is usually too narrow, so it needn't be nearer the real one than the gap without."], "values": {"formation_energy_eV_per_atom": -2.988, "energy_above_hull_meV_per_atom": 100, "cohesive_energy_eV_per_atom": 5.3, "band_gap_eV": 2.59, "gap_is_direct": false, "least_direct_gap_eV": 3.62, "density_g_per_cm3": 7.25, "volume_Å3_per_atom": 14.05, "magnetic_order": "none", "formation_energy_with_spin_orbit_eV_per_atom": -2.902, "band_gap_with_spin_orbit_eV": 2.09, "least_direct_gap_with_spin_orbit_eV": 3.08, "dimensions_of_bonding": 3, "is_polar": false, "nearest_neighbours_Å": {"Y–F": 2.28, "Bi–O": 2.37}, "neighbours": {"Y": "4 F at 2.28 Å and 4 O at 2.41 Å [YF₄O₄ cube]", "Bi": "4 O at 2.37 Å and 4 F at 2.51 Å", "O": "2 Bi at 2.37 Å and 2 Y at 2.41 Å", "F": "2 Y at 2.28 Å and 2 Bi at 2.51 Å"}, "shortest_distances_of_other_pairs_Å": {"Y–Y": 3.89, "Bi–Bi": 3.89, "Y–Bi": 3.92}, "lowest_mixture_of_other_formulas": [{"formula": "Bi2O3", "space_group": "P2_1/c", "share_of_atoms": 0.417, "formation_energy_eV_per_atom": -1.284, "structure_is_from": "the Materials Project"}, {"formula": "Y3O2F5", "space_group": "Pnma", "share_of_atoms": 0.417, "formation_energy_eV_per_atom": -4.333, "structure_is_by_analogy": true}, {"formula": "YF3", "space_group": "Pnma", "share_of_atoms": 0.167, "formation_energy_eV_per_atom": -4.486, "structure_is_from": "the Materials Project"}], "energy_above_that_mixture_meV_per_atom": 100}, "structure": {"cell": {"a": 3.885, "c": 5.583}, "sites": [["Y", "1a", 0, 0, 0], ["Bi", "1c", 0.5, 0.5, 0.5], ["O", "2g", 0, 0.5, 0.2565], ["F", "2g", 0, 0.5, 0.7847]], "relaxed_in": "r²SCAN", "before_relaxation": {"source": "a calculated one from the Materials Project", "space_group": "P-4m2", "cell": {"a": 3.928, "c": 5.615}, "sites": [["Y", "1a", 0, 0, 0], ["Bi", "1c", 0.5, 0.5, 0.5], ["O", "2g", 0, 0.5, 0.2544], ["F", "2g", 0, 0.5, 0.7804]]}}, "notes_on_the_results": {"notes": ["Through its 4 O and 4 F, Y shares edges with 4 Y and 8 Bi. Through its 4 O and 4 F, Bi shares edges with 8 Y and 4 Bi.", "The formation energy is relative to hcp Y (ferromagnetic in r²SCAN, unlike the real metal; the moments lower that metal by about 40 meV per Y atom), rhombohedral Bi, O₂ molecules and F₂ molecules.", "No moments survive from a start with parallel spins.", "The band gap is indirect, from A to Z. The least direct gap lies at Z.", "Without spin–orbit coupling, a wide gap in r²SCAN of an oxide of Bi is typically within about 10% of the measured edge of absorption."]}, "run_times": {"relaxation_and_ground_state": ["The learned potential PET-MAD, first guess at the structure, which DFT may not use (6 atoms): 11 s on 4 vCPUs (AMD EPYC).", "r²SCAN single point, 3 runs (6 atoms): from 6 s (64 k-points) to 8 s (490 k-points) on 4 vCPUs (AMD EPYC), summing to 21 s.", "r²SCAN relaxation (6 atoms, 96 k-points, 5 steps): 9 s on 4 vCPUs (AMD EPYC).", "r²SCAN single point with band energies, 2 runs (6 atoms, 100 k-points): 7 s (bands at 26 k-points) and 9 s (bands at 88 k-points) on 4 vCPUs (AMD EPYC).", "r²SCAN+SOC single point with band energies (6 atoms, 64 k-points, bands at 12 k-points): 9 s on 4 vCPUs (AMD EPYC).", "r²SCAN+SOC single point with band energies (6 atoms, 64 k-points, with a search for the band edges over many further k-points): 6 s on 16 vCPUs (AMD EPYC).", "Together these used 6.0 vCPU-minutes."]}}